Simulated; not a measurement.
{"formula": "Cr4SbSe8", "space_group": "R-3m", "property": "magnetic ground state among collinear orders", "method": {"name": "r²SCAN", "program": "dft", "known_error": "On metals of V to Ni other than oxides and halides in our tests, it told rightly whether a magnet has a net moment or is an antiferromagnet in 82 of 96, made strong magnets' net moments 14% too large on average, and gave moments to 13 of 22 that have no magnetic order. Its competing phases and elements may have used any of our builds. Put on one zero, their energies agreed within 0.13 meV per atom in nine of ten, but about one magnetic run in fifty ended in another state."}, "notes": ["The moments are spins alone, and a site's is that within a sphere whose radius is about 0.4 of its atom's shortest bond.", "A label such as Cr1 counts that element's sites, in the structure's order.", "The values with spin–orbit coupling rest on a further run, with no atom moved and the spins started along c. All the others leave it out.", "The polarisation is averaged over about 0.1 eV.", "Moments that are too large can reverse the polarisation's sign, as they do in iron.", "In our tests r²SCAN made most magnetic metals' net moments too large, a few by over half. A weak moment can be several times too large, and even a large one may not be real.", "Without a U, r²SCAN can turn an insulating sulfide or selenide with moments into a metal, as r²SCAN did GaV₄S₈ in our tests, though most such metals had no gap in HSE06 either."], "caution": "Some of these results are doubtful; see the notes after them.", "structure": {"cell": {"a": 7.274, "c": 19.778}, "sites": [["Cr", "3a", 0, 0, 0], ["Cr", "9e", 0.5, 0, 0], ["Sb", "3b", 0, 0, 0.5], ["Se", "6c", 0, 0, 0.2609], ["Se", "18h", 0.1658, 0.8342, 0.5945]], "relaxed_in": "r²SCAN", "starting_structure": "a calculated one from the Alexandria database"}, "values": {"magnetic_order": "ferromagnetic", "kind_of_order_is_decided_in_this_method": true, "net_moment_μB_per_formula_unit": 11.02, "magnetisation_T": 0.43, "site_moments_μB": {"Cr1": 3.1, "Cr2": 2.87, "Sb": 0.04, "Se1": -0.23, "Se2": -0.16}, "spin_polarisation_at_fermi_level_percent": 89, "with_spin_orbit": {"sizes_of_spin_moments_μB": {"Cr": {"from": 2.87, "to": 3.11}, "Se": 0.17}, "net_spin_moment_μB_per_formula_unit": 11.17}, "without_it_on_the_same_k_points": {"sizes_of_spin_moments_μB": {"Cr": {"from": 2.87, "to": 3.11}, "Se": 0.17}, "net_spin_moment_μB_per_formula_unit": 11.11}, "list_of_orders": [{"order": "parallel spins", "energy_meV_per_magnetic_atom": 0}, {"order": "spins opposed in none of the Cr1–Cr2 pairs at 3.64 Å, none of the Cr2–Cr2 pairs at 3.64 Å and half of the Cr1–Cr2 pairs at 6.92 Å", "energy_meV_per_magnetic_atom": 17.4}, {"order": "spins opposed in none of the Cr1–Cr2 pairs at 3.64 Å, none of the Cr2–Cr2 pairs at 3.64 Å and all of the Cr1–Cr2 pairs at 6.92 Å", "energy_meV_per_magnetic_atom": 29}, {"order": "spins opposed in all of the Cr1–Cr2 pairs at 3.64 Å, none of the Cr2–Cr2 pairs at 3.64 Å and none of the Cr1–Cr2 pairs at 6.92 Å", "energy_meV_per_magnetic_atom": 37}]}, "ground_state": {"method": "r²SCAN", "program": "dft", "energy_above_hull_meV_per_atom": 72}, "notes_on_the_results": {"notes": ["By their coarse meshes of k-points, the list's energies can be several meV off.", "This is the lowest state found from ten collinear starts. The list's distances and energies, per Cr, are from rougher runs with fewer k-points, on the structure relaxed from parallel spins. With the two compared states relaxed and with the full k-points, the best other state of short period (spins opposed in none of the Cr1–Cr2 pairs at 3.64 Å, none of Cr2–Cr2 at 3.64 Å and all of Cr1–Cr2 at 6.92 Å) lies 28 meV per Cr higher. An order that turns over less often, as with two layers up and two down, or unevenly, as with one spin in four, lies closer to parallel spins, at +16.4 meV per Cr with the full k-points, but isn't counted as the best other state. The list leaves out further states, from +49 up.", "The minority spin has a gap of 1.18 eV, with the Fermi level within 0.05 eV of its lower edge."]}}